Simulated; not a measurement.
{"formula": "Nd2Pt2O7", "space_group": "Fd-3m", "property": "surface energy and band edges", "of": {"face": "(3 3 1)", "terminations": ["O, with 2 Pt (out of NdPt3) at 0.20 Å, O at 0.40 Å and O at 1.00 Å beneath it as cut", "2 O, with NdPt (out of NdPt3) at 0.59 Å and 2 O at 1.19 Å beneath it as cut"]}, "method": {"name": "r²SCAN on a slab, with HSE06 for the band edges that are marked so", "program": "our DFT code", "known_error": "In our tests on ten faces, ionisation energies were on average 0.4 eV off in HSE06 and 0.8 in r²SCAN, and up to 1.1 and 1.7 too low (MgO), and seven faces' affinities 0.3 and 0.4 eV off on average, and up to 0.9 and 1.2; the surface energy is untested."}, "notes": ["The band edges given are the crystal's own.", "The surface stress is rough: in our test on one face of a metal, it went from 0.8 to 1.9 N/m with the mesh and the thickness.", "The cut isn't flat, but goes round some atoms.", "The cut breaks 10.1 Nd–O (2.26 to 2.53 Å) and 7.6 Pt–O (2.04 Å) bonds per nm², for the two new faces together.", "The slab's two sides differ, so its energy and stress are their means, and any pair of numbers is in the order of the terminations.", "The band edges leave out the 4f levels of Nd, which may really lie in the gap and set the ionisation energy or the affinity.", "The slab is bare and stoichiometric. A learned potential (PET-OMat) chose its cut and starting positions, from which r²SCAN relaxed it, with its middle held. A reconstruction may have been missed.", "The values leave out spin–orbit coupling.", "The remaining notes are on the crystal's structure and ground state.", "Nd is calculated as trivalent, with its 4f electrons held in the core, so their moment and levels are left out. Its PAW file is pslibrary's, regenerated with an added f projector that was set by agreement with VASP.", "In our tests on compounds of Rh, Ir, Pd, Pt or Au with oxygen or a halogen, the gap in r²SCAN was typically 30 to 50% narrower than HSE06's, which may itself be too wide.", "The ground state's values with spin–orbit coupling are our DFT code's without it, plus the changes that VASP finds in r²SCAN, since our DFT code can't add it with our PAW files that hold 4f electrons in the core."], "caution": "Some of these results are doubtful; see the notes after them.", "structure": {"origin_choice": 2, "cell": {"a": 10.428}, "sites": [["Nd", "16c", 0, 0, 0], ["Pt", "16d", 0.5, 0.5, 0.5], ["O", "8a", 0.125, 0.125, 0.125], ["O", "48f", 0.4161, 0.125, 0.125]], "relaxed_in": "r²SCAN", "starting_structure": "a measured one from the Crystallography Open Database", "slab": {"atoms": 176, "thickness_A": 19.1, "surface_cell": {"a": 7.37, "b": 16.49, "gamma": 77.1}}}, "values": {"mean_surface_energy_J_per_m2": 1.52, "ionisation_energy_eV": [5.6, 5.21], "electron_affinity_eV": [4.22, 3.83], "ionisation_energy_hse06_eV": [6.32, 6.04], "electron_affinity_hse06_eV": [3.65, 3.37], "work_function_eV": [5.48, 5.1], "mean_tensile_surface_stress_averaged_over_directions_N_per_m": 1.5, "outer_atoms_move_out_from_slab_middle_A": [{"O": -0.35}, {"O": -0.18}]}, "ground_state": {"method": "r²SCAN", "program": "our DFT code", "energy_above_hull_meV_per_atom": 0, "magnetic_order_without_4f_moments": "none"}, "notes_on_the_results": {"notes": ["Relaxing moves O atoms by up to 1.5 Å, so the values are of a face that has rearranged, and may no longer end as it was cut.", "The slab has no gap, because its faces have states of their own or charge passes between them. Moments or a larger reconstruction could open a gap and lower the energy.", "HSE06 was run on a mesh that is coarse for a slab with no gap, so its band edges are less sure.", "Another cut of this face gives 1.52 J/m², as the mean of its two sides."]}, "run_times": {"this_property": ["The learned potential PET-OMat, first guess at the structure, which DFT may not use (22 atoms): 9 s on 4 vCPUs (Intel Xeon).", "The learned potential PET-OMat, screening and relaxations of candidate slabs, 5 runs: from 96 s (at most 128 atoms, 1 face) to 3.5 min (at most 128 atoms, 7 faces) on 16 vCPUs, summing to 12 min.", "Our DFT code, r²SCAN single point, 26 runs: from 15 s (66 atoms, 6 k-points, cell with vacuum) to 18 min (176 atoms, 32 k-points, cell with vacuum) on 16 vCPUs, summing to 1.7 h.", "Our DFT code, r²SCAN single point, 4 runs: from 11 s (22 atoms, 36 k-points) to 40 s (44 atoms, 9 k-points, cell with vacuum) on 4 vCPUs, summing to 99 s.", "Our DFT code, r²SCAN relaxation in a fixed cell, 12 runs (cell with vacuum): from 25 s (44 atoms, 9 k-points, 9 steps) to 15 min (176 atoms, 15 k-points, 9 steps) on 16 vCPUs, summing to 45 min.", "Our DFT code, HSE06 single point, 2 runs: 28 s (22 atoms, 4×4×4 k-mesh) and 18 min (44 atoms, 9 k-points, cell with vacuum) on 16 vCPUs.", "Our DFT code, HSE06 single point (110 atoms, 6 k-points, cell with vacuum): 4.9 h on 32 vCPUs (Intel Xeon).", "Our DFT code, r²SCAN single point with band energies, 2 runs (22 atoms, bands at 1 k-point): 7 s (3×3×3 k-mesh) and 9 s (4×4×4 k-mesh) on 4 vCPUs (Intel Xeon).", "Our DFT code, r²SCAN single point with band energies (66 atoms, 64 k-points, bands at 16 k-points, cell with vacuum): 1.8 min on 16 vCPUs (AMD EPYC).", "Our DFT code, HSE06 single point, unfinished (66 atoms, 6 k-points, cell with vacuum): 5.0 h on 16 vCPUs (Intel Xeon).", "Our DFT code, HSE06 single point, out of memory (110 atoms, 6 k-points, cell with vacuum): 1.9 min on 16 vCPUs (Intel Xeon).", "Together these used 284 vCPU-hours.", "These runs were for 6 cuts of its faces together."]}}